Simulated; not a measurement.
{"formula": "PtGa5", "space_group": "I4/mcm", "property": "relaxed structure and formation energy", "method": {"name": "r²SCAN", "program": "dft", "known_error": "On alloys and other crystals with few anions or none in our tests, it missed measured formation enthalpies by 0.05 eV per atom and volumes by 1.5% on average. Its competing phases and elements may have used any of our builds. Put on one zero, their energies agreed within 0.13 meV per atom in nine of ten, but about one magnetic run in fifty ended in another state."}, "notes": ["A learned potential took the relaxation's first steps, and DFT finished it. No distortion of lower symmetry was looked for, except any that an order of spins or orbitals brings, so the crystal may be unstable against one.", "The values with spin–orbit coupling rest on a further run, with no atom moved. All the others leave it out.", "The hull is built from a list of measured and predicted phases of these elements, in the same method. Most of those were relaxed by a learned potential and then loosely by DFT, which in a few left the potential's cell as it was.", "In our tests the cohesive energies of 22 transition metals missed by 0.4 eV per atom on average, and a compound carries its elements' errors in proportion.", "The states at the Fermi level are averaged over about 0.1 eV.", "A label such as Ga1 counts that element's sites, in the structure's order.", "The formation energy is relative to fcc Pt and α-Ga."], "values": {"formation_energy_eV_per_atom": -0.298, "energy_above_hull_meV_per_atom": 25, "cohesive_energy_eV_per_atom": 3.61, "band_gap_eV": 0.0, "states_at_fermi_level_per_eV_per_atom": 0.13, "unenhanced_sommerfeld_coefficient_mJ_per_K2_per_mol_of_atoms": 0.31, "density_g_per_cm3": 8.78, "volume_Å3_per_atom": 17.13, "magnetic_order": "none", "formation_energy_with_spin_orbit_eV_per_atom": -0.291, "band_gap_with_spin_orbit_eV": 0.0, "states_at_fermi_level_with_spin_orbit_per_eV_per_atom": 0.13, "dimensions_of_bonding": 3, "is_polar": false, "nearest_neighbours_Å": {"Pt–Ga": 2.47, "Ga–Ga": 2.62}, "neighbours": {"Pt": "10 Ga (2 at 2.47 and 8 at 2.71 Å)", "Ga1": "2 Pt at 2.47 Å (180° apart) and 8 Ga at 2.84 Å", "Ga2": "7 Ga at 2.62 to 2.92 Å and 2 Pt at 2.71 Å"}, "lowest_mixture_of_other_formulas": [{"formula": "PtGa2", "space_group": "Fm-3m", "share_of_atoms": 0.5, "formation_energy_eV_per_atom": -0.63, "structure_is_from": "the Materials Project"}, {"formula": "Ga", "share_of_atoms": 0.5}], "energy_above_that_mixture_meV_per_atom": 17}, "structure": {"cell": {"a": 6.452, "c": 9.875}, "sites": [["Pt", "4a", 0, 0, 0.25], ["Ga", "4c", 0, 0, 0], ["Ga", "16l", 0.1434, 0.6434, 0.14]], "relaxed_in": "r²SCAN", "before_relaxation": {"source": "a calculated one from the Alexandria database", "space_group": "I4/mcm", "cell": {"a": 6.53, "c": 10.025}, "sites": [["Pt", "4a", 0, 0, 0.25], ["Ga", "4c", 0, 0, 0], ["Ga", "16l", 0.1437, 0.6437, 0.14]]}}, "notes_on_the_results": {"notes": ["The crystal lies 25 meV per atom above another structure of this formula, one from the Materials Project in space group P2_1/m. That structure has a formation energy of −0.323 eV per atom and 17.4 Å³ per atom, and is listed with 48 atoms in its primitive cell. On its own mesh of k-points, that structure's gap is zero in r²SCAN. The Materials Project or the COD lists a sample in that space group.", "The relaxed crystal is itself among the listed phases, one built by analogy.", "No moments survive from a start with parallel spins.", "Its electrons could fill whole bands, but these overlap the next by at least 1.05 eV."]}, "run_times": {"relaxation_and_ground_state": ["The learned potential PET-MAD, first guess at the structure, which DFT may not use (12 atoms): 8 s on 4 vCPUs (Intel Xeon).", "r²SCAN single point, 4 runs (12 atoms): from 5 s (200 k-points, light settings) to 12 s (75 k-points, spin-polarised) on 4 vCPUs, summing to 34 s.", "r²SCAN relaxation (12 atoms, 200 k-points, 5 steps): 12 s on 16 vCPUs (Intel Xeon).", "r²SCAN single point with band energies, 2 runs (12 atoms, 6×6×6 k-mesh): 8 s (bands at 106 k-points) and 11 s (bands at 337 k-points) on 16 vCPUs (Intel Xeon).", "r²SCAN single point with band energies, 2 runs (12 atoms, 6×6×6 k-mesh): 22 s (bands at 40 k-points) and 28 s (bands at 64 k-points) on 4 vCPUs (Intel Xeon).", "r²SCAN single point with density of states (12 atoms, 5×5×5 k-mesh, 10×10×10 k-mesh for the density of states): 7 s on 16 vCPUs (AMD EPYC).", "r²SCAN+SOC single point with density of states (12 atoms, 5×5×5 k-mesh, 10×10×10 k-mesh for the density of states): 20 s on 16 vCPUs (Intel Xeon).", "Together these used 22 vCPU-minutes."]}}